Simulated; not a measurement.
{"formula": "CaP3", "space_group": "C2/m", "property": "band gap under pressure", "method": {"name": "r²SCAN, from cells of slightly less and more volume with the shape and atoms relaxed, at 0 K", "program": "dft", "known_error": "In our tests of r²SCAN on nine mostly stiff crystals without moments, the gap's dE/d ln V was on average 1.0 eV from the measured one and its dE/dP 7 meV per GPa, though a soft crystal's error per GPa can be many times that."}, "caution": "The crystal's structure or ground state is in some doubt; see the notes after the results.", "structure": {"cell": {"a": 11.164, "b": 7.314, "c": 8.319, "beta": 105.99}, "sites": [["Ca", "4i", 0.0433, 0, 0.2334], ["Ca", "4i", 0.2977, 0, 0.7219], ["P", "4i", 0.3223, 0, 0.3392], ["P", "4i", 0.422, 0, 0.1397], ["P", "8j", 0.1013, 0.2554, 0.5205], ["P", "8j", 0.1491, 0.2469, 0.9925]], "relaxed_in": "r²SCAN", "starting_structure": "a guess, made by putting other elements into another crystal's structure, and relaxing or resizing it with learned potentials"}, "values": {"gap_slope_with_pressure_meV_per_GPa": -35.4, "gap_slope_with_log_volume_eV": 1.97, "least_direct_gap_slope_with_log_volume_eV": 2.66, "hydrostatic_bulk_modulus_GPa": 55.6}, "ground_state": {"method": "r²SCAN", "program": "dft", "energy_above_hull_meV_per_atom": 16, "band_gap_eV": 0.3, "magnetic_order": "none"}, "notes_on_the_results": {"notes": ["With 1% less and more volume (steps of 0.01 in ln V), and the shape and atoms relaxed, the pressure changes by +0.57 and −0.54 GPa, which is a bulk modulus of 55.6 GPa. Each 1% of volume changes a by 0.36%, b by 0.30% and c by 0.39%, and the angles too.", "The r²SCAN gap changes by −20 meV when squeezed and by +19 meV when stretched, so dE/d ln V is 1.97 eV and dE/dP is −35.4 meV per GPa.", "The least direct gap changes by −28 meV when squeezed and by +26 meV when stretched, so its dE/d ln V is 2.66 eV and its dE/dP is −47.9 meV per GPa.", "The remaining notes are on the crystal's structure and ground state.", "The crystal lies 16 meV per atom above another structure of this formula, one from the Materials Project in space group P-1.", "In r²SCAN, a gap as narrow as this crystal's is often half the real one, or less."]}, "run_times": {"this_property": ["r²SCAN relaxation in a fixed cell, 7 runs (16 atoms, 144 k-points): from 13 s (1 step) to 38 s (5 steps) on 16 vCPUs (Intel Xeon), summing to 3.4 min.", "r²SCAN single point with band energies, 3 runs (16 atoms, 75 k-points, bands at 114 k-points): 16 to 25 s each on 16 vCPUs (Intel Xeon), summing to 57 s.", "Together these used 70 vCPU-minutes."]}}